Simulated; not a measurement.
{"formula": "Ag2HfF6", "space_group": "P2_1/c", "property": "relaxed structure and formation energy", "method": {"name": "r²SCAN", "program": "dft", "known_error": "On oxides and halides in our tests, it missed measured formation enthalpies by 0.07 eV per atom and volumes by 1% on average. Its competing phases and elements may have used any of our builds. Put on one zero, their energies agreed within 0.13 meV per atom in nine of ten, but about one magnetic run in fifty ended in another state."}, "notes": ["A learned potential took the relaxation's first steps, and DFT finished it. No distortion of lower symmetry was looked for, except any that an order of spins or orbitals brings, so the crystal may be unstable against one.", "The values with spin–orbit coupling rest on a further run, with no atom moved. All the others leave it out.", "The hull is built from a list of measured and predicted phases of these elements, in the same method. Most of those were relaxed by a learned potential and then loosely by DFT, which in a few left the potential's cell as it was.", "In our tests the cohesive energies of 22 transition metals missed by 0.4 eV per atom on average, and a compound carries its elements' errors in proportion.", "A label such as F1 counts that element's sites, in the structure's order.", "The formation energy is relative to fcc Ag, hcp Hf and F₂ molecules.", "r²SCAN puts Cu's and Ag's filled d levels too high, so such a compound's gap is typically 1 to 2 eV too narrow, and can close."], "structure": {"cell": {"a": 5.907, "b": 6.039, "c": 9.673, "beta": 118.43}, "sites": [["Ag", "4e", 0.3221, 0.0718, 0.7689], ["Hf", "2a", 0, 0, 0], ["F", "4e", 0.0386, 0.1036, 0.2068], ["F", "4e", 0.2427, 0.7522, 0.6068], ["F", "4e", 0.3122, 0.1788, 0.04]], "relaxed_in": "r²SCAN", "before_relaxation": {"source": "a calculated one from the Alexandria database", "space_group": "P2_1/c", "cell": {"a": 5.927, "b": 6.302, "c": 9.921, "beta": 119.61}, "sites": [["Ag", "4e", 0.305, 0.0652, 0.7578], ["Hf", "2a", 0, 0, 0], ["F", "4e", 0.0372, 0.106, 0.2016], ["F", "4e", 0.2463, 0.7411, 0.6114], ["F", "4e", 0.3111, 0.1753, 0.0411]]}}, "values": {"formation_energy_eV_per_atom": -2.739, "energy_above_hull_meV_per_atom": 74, "cohesive_energy_eV_per_atom": 4.67, "band_gap_eV": 2.88, "gap_is_direct": false, "least_direct_gap_eV": 2.91, "density_g_per_cm3": 5.56, "volume_Å3_per_atom": 16.86, "magnetic_order": "none", "formation_energy_with_spin_orbit_eV_per_atom": -2.735, "band_gap_with_spin_orbit_eV": 2.79, "least_direct_gap_with_spin_orbit_eV": 2.82, "dimensions_of_bonding": 3, "is_polar": false, "nearest_neighbours_Å": {"Hf–F": 2.0, "Ag–F": 2.39}, "neighbours": {"Ag": "7 F at 2.39 to 2.73 Å", "Hf": "6 F (2 at 2.00 and 4 at 2.01 Å) [HfF₆ octahedron, angles 87 to 93°]", "F1": "1 Hf at 2.00 Å and 2 Ag at 2.46 and 2.49 Å", "F2": "1 Hf at 2.01 Å and 2 Ag at 2.39 and 2.51 Å", "F3": "1 Hf at 2.01 Å and 3 Ag (1 at 2.56, 1 at 2.66 and 1 at 2.73 Å)"}, "shortest_distances_of_other_pairs_Å": {"Ag–Hf": 3.52, "Ag–Ag": 3.8}, "lowest_mixture_of_other_formulas": [{"formula": "Ag7Hf6F31", "space_group": "R-3", "share_of_atoms": 0.815, "formation_energy_eV_per_atom": -3.18, "structure_is_by_analogy": true}, {"formula": "AgF", "space_group": "P6_3/mmc", "share_of_atoms": 0.185, "formation_energy_eV_per_atom": -1.159, "structure_is_from": "our own calculations"}], "energy_above_that_mixture_meV_per_atom": 66}, "notes_on_the_results": {"notes": ["Through its 7 F, Ag shares edges with 3 Ag and 3 Hf, and corners with 4 Ag and 1 Hf. Through its 6 F, Hf shares edges with 6 Ag, and corners with 2 Ag.", "The crystal lies 74 meV per atom above another structure of this formula, one built by analogy with a form of K₂HfF₆, in space group C2/c. That structure has a formation energy of −2.814 eV per atom and 13.0 Å³ per atom, and is listed with 18 atoms in its primitive cell. On its own mesh of k-points, that structure's gap is 2.6 eV in r²SCAN.", "The AgF in the mixture lies 20 meV per atom below a measured form, which is in space group Fm-3m (COD 9008598).", "No moments survive from a start with parallel spins.", "The band gap is indirect, from a point near k = (0.33, 0, −0.33) to Γ. The least direct gap lies at Γ. Here k is in the reciprocal axes of the conventional cell."]}, "run_times": {"relaxation_and_ground_state": ["The learned potential PET-MAD, first guess at the structure, which DFT may not use (18 atoms): 19 s on 4 vCPUs (AMD EPYC).", "r²SCAN single point, 2 runs (18 atoms): 5 s (24 k-points) and 11 s (36 k-points, spin-polarised) on 4 vCPUs (AMD EPYC).", "r²SCAN single point (18 atoms, 120 k-points): 5 s on 16 vCPUs (AMD EPYC).", "r²SCAN relaxation (18 atoms, 36 k-points, 6 steps): 9 s on 16 vCPUs (AMD EPYC).", "r²SCAN single point with band energies (18 atoms, 36 k-points, bands at 92 k-points): 13 s on 16 vCPUs (AMD EPYC).", "r²SCAN single point with band energies (18 atoms, 36 k-points, bands at 16 k-points): 9 s on 4 vCPUs (AMD EPYC).", "r²SCAN+SOC single point with band energies (18 atoms, 24 k-points, bands at 15 k-points): 15 s on 16 vCPUs (AMD EPYC).", "Together these used 14 vCPU-minutes."]}}